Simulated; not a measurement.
{"formula": "C11H18BNO5", "space_group": "P2_1", "property": "spin–orbit splittings at the band edges", "method": {"name": "r²SCAN with spin–orbit coupling", "program": "dft", "known_error": "In our tests on 11 semiconductors with no atom heavier than tellurium, r²SCAN's split-off energies were typically 5% under the measured ones (in Carrier and Wei, arXiv:cond-mat/0403409), while its gaps are usually too narrow, and its spin splittings have had only one test against measurement (Sakano et al., arXiv:1205.3005)."}, "notes": ["The bands, and so the gap, were made self-consistent with spin–orbit coupling, with no atom moved.", "Coordinates of k are in the reciprocal axes of the conventional cell.", "The remaining notes are on the crystal's structure and ground state.", "In a crystal of molecules, the gap in r²SCAN+rVV10 was typically 35 to 45% narrower than by G₀W₀ in our tests."], "values": {"r²SCAN_gap_without_the_coupling_eV": 4.27, "r²SCAN_gap_with_the_coupling_eV": 4.27, "valence_top_at": "near k = (0, 0.33, 0.5)", "conduction_bottom_at": "zone-boundary point k = (0.5, 0, 0)", "valence_spin_splitting_meV": 0, "conduction_spin_splitting_meV": 0, "conduction_spin_splitting_coefficient_α_eV_Å": "under 0.05"}, "structure": {"cell": {"a": 7.394, "b": 5.794, "c": 14.564, "beta": 103.79}, "sites": [["C", "2a", 0.0076, 0, 0.3676], ["C", "2a", -0.0073, 0.4495, 0.7366], ["C", "2a", 0.0719, 0.1755, 0.2273], ["C", "2a", 0.0864, 0.7976, 0.4308], ["C", "2a", 0.1802, 0.4385, 0.0091], ["C", "2a", 0.215, 0.2636, 0.3127], ["C", "2a", 0.2376, 0.2226, 0.985], ["C", "2a", 0.2763, 0.5465, 0.0916], ["C", "2a", 0.3908, 0.1153, 0.0435], ["C", "2a", 0.4331, 0.4437, 0.1507], ["C", "2a", 0.4875, 0.2262, 0.1251], ["H", "2a", 0.0441, 0.797, 0.7925], ["H", "2a", 0.0527, 0.3516, 0.4065], ["H", "2a", 0.1077, 0.8131, 0.2597], ["H", "2a", 0.0602, 0.5223, 0.9642], ["H", "2a", 0.1341, 0.1505, 0.1674], ["H", "2a", 0.1313, 0.5423, 0.6242], ["H", "2a", 0.13, 0.3938, 0.7761], ["H", "2a", 0.1626, 0.1367, 0.9209], ["H", "2a", 0.2277, 0.1853, 0.4555], ["H", "2a", 0.2441, 0.4479, 0.3129], ["H", "2a", 0.2221, 0.0456, 0.6542], ["H", "2a", 0.2311, 0.7148, 0.1103], ["H", "2a", 0.3453, 0.1675, 0.3232], ["H", "2a", 0.3487, 0.5481, 0.5247], ["H", "2a", 0.4353, -0.0528, 0.0251], ["H", "2a", 0.3929, 0.6422, 0.8295], ["H", "2a", 0.4616, 0.3169, 0.6648], ["H", "2a", 0.4732, 0.8911, 0.4657], ["B", "2a", 0.4559, 0.0635, 0.7567], ["O", "2a", 0.0211, 0.1281, 0.5713], ["O", "2a", 0.2524, 0.8064, 0.4778], ["O", "2a", 0.2952, 0.96, 0.7085], ["O", "2a", 0.4019, 0.3954, 0.5459], ["O", "2a", 0.4738, 0.7617, 0.2721], ["N", "2a", 0.1283, 0.2092, 0.3934]], "relaxed_in": "r²SCAN+rVV10", "starting_structure": "a measured one from the Crystallography Open Database"}, "ground_state": {"method": "r²SCAN+rVV10", "program": "dft", "energy_above_hull_meV_per_atom": 129, "magnetic_order": "none"}, "notes_on_the_results": {"notes": ["Without the coupling, neither edge is a threefold level that lies clear of the other bands, so no split-off energy is given.", "Spins at the valence edge: the band's two branches lie within 1 meV of each other. The edge lies 0.181 Å⁻¹ from the zone-boundary point k = (0, 0.5, 0.5), where time reversal makes them meet, and 66 meV higher than the band there. That is more than the splitting, so the edge has been moved by something else, and no linear coefficient describes it.", "Spins at the conduction edge: the band's two branches lie within 1 meV of each other. Near the zone-boundary point k = (0.5, 0, 0) they have no splitting that is linear in k, or one with a coefficient under 0.05 eV Å.", "The remaining notes are on the crystal's structure and ground state.", "Its volume ends 7% smaller than in the measured structure from which it began. The calculation leaves out thermal and zero-point expansion."]}, "run_times": {"this_property": ["r²SCAN single point, 2 runs (72 atoms): 7 s (18 k-points) and 15 s (64 k-points) on 16 vCPUs (AMD EPYC).", "r²SCAN single point with band energies, 3 runs (72 atoms, 18 k-points): from 32 s (bands at 89 k-points) to 48 s (bands at 42 k-points) on 16 vCPUs, summing to 2.0 min.", "r²SCAN+SOC single point with band energies (72 atoms, 18 k-points, with a search for the band edges over many further k-points): 7.0 min on 16 vCPUs (Intel Xeon).", "Together these used 2.5 vCPU-hours."]}}